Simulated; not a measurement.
{"formula": "SrPd8Ga4", "space_group": "I4/mmm", "property": "electric field gradients and quadrupole couplings", "method": {"name": "r²SCAN", "program": "our DFT code", "known_error": "In our tests on 74 crystals, 83 quadrupole couplings of various elements lay typically 10% from the measured ones, and within 25% four times in five, though small ones can be far off."}, "notes": ["The gradients are for atoms at rest. Vzz is the tensor's principal value of largest size. A coupling is the size of eQVzz/h, for the isotope's tabulated quadrupole moment Q (Stone, IAEA, INDC(NDS)-0833, 2021). A site's number counts its element's sites in the structure's order."], "caution": "Some of these results are doubtful; see the notes after them.", "values": {"sites": {"Sr": {"Vzz_1e21_V_per_m2": -0.84, "asymmetry": 0.0, "isotope": "87Sr", "quadrupole_coupling_size_MHz": 6.18, "highest_NQR_line_MHz": 1.03}, "Pd1": {"Vzz_1e21_V_per_m2": 2.58, "asymmetry": 0.6, "isotope": "105Pd", "quadrupole_coupling_size_MHz": 41.1, "highest_NQR_line_MHz": 11.6}, "Pd2": {"Vzz_1e21_V_per_m2": -2.62, "asymmetry": 0.42, "isotope": "105Pd", "quadrupole_coupling_size_MHz": 41.8, "highest_NQR_line_MHz": 12.2}, "Ga": {"Vzz_1e21_V_per_m2": 6.21, "asymmetry": 0.14, "Vzz_axis": "at 89° to its shortest bond (to Pd)", "isotope": "69Ga", "quadrupole_coupling_size_MHz": 25.7, "highest_NQR_line_MHz": 12.9}}}, "structure": {"cell": {"a": 8.851, "c": 5.338}, "sites": [["Sr", "2a", 0, 0, 0], ["Pd", "8i", 0.3423, 0, 0], ["Pd", "8j", 0.2745, 0.5, 0], ["Ga", "8f", 0.25, 0.25, 0.25]], "relaxed_in": "r²SCAN", "starting_structure": "a calculated one from the Alexandria database"}, "ground_state": {"method": "r²SCAN", "program": "our DFT code", "energy_above_hull_meV_per_atom": 76, "magnetic_order": "none"}, "notes_on_the_results": {"notes": ["Among the atoms of Ga, Vzz lies along 4 different directions.", "By Löwdin's projections, Ga's p orbital along the axis of Vzz holds 0.67 electrons, and the two across it 0.79 each on average. These counts move charge from anions to cations, so they compare only between sites with like neighbours, and to about 0.03 electron. In our tests an imbalance of under 0.2 electron followed the gradient poorly.", "The gradient at Pd1 and Pd2 is what is left of large parts that cancel. In our repeats of gradients over 0.3 × 10²¹ V/m² that passed our other checks, our DFT code's and VASP's sizes differed by over a quarter at 3 of 36 sites of Pd and 12 of 55 of Pt.", "At Sr, Pd1 and Pd2, a coarser mesh of k-points may change the gradient by up to a quarter, or by 0.04 × 10²¹ V/m² where it is small."]}, "run_times": {"this_property": ["Our DFT code, r²SCAN single point with electric field gradients (13 atoms, 864 k-points): 17 s on 16 vCPUs (Intel Xeon).", "Our DFT code, r²SCAN single point with electric field gradients (13 atoms, 500 k-points): 44 s on 4 vCPUs (Intel Xeon).", "Our DFT code, r²SCAN single point (13 atoms, 500 k-points): 31 s on 4 vCPUs (AMD EPYC).", "Together these used 9.5 vCPU-minutes."]}}